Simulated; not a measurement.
{"formula": "Ga5As3S3", "space_group": "Pmm2", "property": "point defect", "of": {"defect": "interstitial H"}, "method": {"name": "DD-RSH-CAM supercell at one k-point, with the atoms held where r²SCAN left them after a search in PBEsol, and corrected for its size", "program": "VASP 6.6.1, with our DFT code for the band gap and the permittivities, and pydefect 0.10.1 for the correction", "known_error": "Hydrogen's levels were 0.13 eV from measured ones on average in eight semiconductors."}, "notes": ["Charges from +1 to −1 were calculated, in a supercell of 55 atoms whose images lie 9.6 Å apart. There, at one mean-value k-point, away from Γ, VASP relaxed 14 defect structures with PBEsol, and then, with r²SCAN, the best at each charge that the defect held. A relaxation stops, often at its first step in the second functional, once it is predicted to gain under 4 meV more in the first or 8 meV in the second, and that gain is counted. One that runs out of steps may have up to 50 meV left. The size correction (after Kumagai and Oba) uses a static permittivity of 10.2 to 12.7 by axis.", "Only its likeliest places were calculated, so a lower one may have been missed. Only the nearest neighbours are listed, so longer bonds may be left out.", "The remaining notes are on the crystal's structure and ground state.", "The gap in r²SCAN is typically 20 to 30% too narrow, by our tests."], "values": {"host_band_gap_eV": 1.98, "stable_charges": [1, -1], "transition_levels": [{"charges": "+1/-1", "above_valence_band_eV": 1.83, "below_conduction_band_eV": 0.15}]}, "structure": {"cell": {"a": 3.884, "b": 11.606, "c": 5.577}, "sites": [["Ga", "1a", 0, 0, 0], ["Ga", "2g", 0, 0.3454, 0.0274], ["Ga", "2h", 0.5, 0.1748, 0.5042], ["As", "1c", 0.5, 0, 0.2597], ["As", "2g", 0, 0.1767, 0.7627], ["S", "1b", 0, 0.5, 0.7964], ["S", "2h", 0.5, 0.3401, 0.2738]], "relaxed_in": "r²SCAN", "starting_structure": "a calculated one, made by putting other elements into a structure from the Materials Project or the Crystallography Open Database and relaxing it with the learned potential PET-OMat"}, "ground_state": {"method": "r²SCAN", "program": "our DFT code", "energy_above_hull_meV_per_atom": 20, "magnetic_order": "none"}, "notes_on_the_results": {"notes": ["VASP then ran DD-RSH-CAM on three of the defect's structures and on the perfect cell, with the atoms held. Those are the states that were stable in r²SCAN or might become so, and the hybrid hasn't tested any other charge. The valence-band top is the perfect cell's highest level, moved by r²SCAN's step from its k-point to the true top, and the gap of 2.0 eV is DD-RSH-CAM's by our DFT code. DD-RSH-CAM's share of exact exchange falls from 100% at short range to 13% at long range, which is the inverse of the crystal's electronic permittivity, and is half way between at 0.4 Å.", "As the Fermi level rises through the gap, the defect's charge goes from +1 to −1. (+1/−1) lies 1.83 eV above the valence-band top and 0.15 eV below the conduction-band bottom. It takes more than one electron at once (negative U), and there the charge 0 lies 0.13 eV higher by a hydrogen-like estimate.", "Counting from the valence-band top, the study from r²SCAN's energies, in HSE06's gap of 1.7 eV, has (+1/−1) at 1.47 eV. That puts (+1/−1) 0.24 eV below HSE06's conduction-band bottom.", "At a charge of +1, it has 1 S at 1.40 Å. At a charge of −1, it has 1 Ga at 1.61 Å."]}, "run_times": {"this_property": ["Our DFT code, r²SCAN DFPT permittivity and Born charges with their ground state (11 atoms, 100 k-points, further k-points of its own for the field's response): 81 s on 16 vCPUs (AMD EPYC).", "Our DFT code, RPA@r²SCAN dielectric matrix at one q-point with its ground state (11 atoms, 4 k-points, 1,049 empty bands, 150 eV screening cutoff): 67 s on 16 vCPUs (Intel Xeon).", "Our DFT code, DD-RSH-CAM single point (11 atoms, 64 k-points): 83 s on 16 vCPUs (AMD EPYC).", "Our DFT code, DD-RSH-CAM's screened stand-in single point with band energies (11 atoms, 64 k-points, bands at 4 k-points): 2.3 min on 16 vCPUs (AMD EPYC).", "Our DFT code, r²SCAN single point (11 atoms, 32 k-points): 12 s on 4 vCPUs (Intel Xeon).", "Our DFT code, HSE06 single point with band energies (11 atoms, 64 k-points, bands at 4 k-points): 1.8 min on 16 vCPUs (AMD EPYC).", "Our DFT code, r²SCAN single point with band energies (11 atoms, 72 k-points, bands at 4 k-points): 20 s on 4 vCPUs (Intel Xeon).", "Our DFT code, r²SCAN DFPT Γ-point phonons, permittivity and Born charges with their ground state (11 atoms, 100 k-points, further k-points of its own for the field's response): 2.2 min on 16 vCPUs (Intel Xeon).", "pydefect, finite-size charge corrections, 22 runs: 2 to 4 s each on 4 vCPUs (AMD EPYC), summing to 64 s.", "Its runs, timed or not, include those on the perfect crystal, and the semilocal search for the defect's structures."]}}